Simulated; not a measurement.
{"formula": "La3ONS2", "space_group": "C2/m", "property": "point defect", "of": {"defect": "S on O's site"}, "method": {"name": "r²SCAN supercell at one k-point, searched from several starting structures in PBEsol, relaxed in VASP, given its energies by single points in our DFT code, corrected for its size, and set against HSE06's band edges", "program": "VASP 6.6.1 for the supercells' structures, with our DFT code for their energies, our DFT code for the band edges and the permittivity, and pydefect 0.10.1 for the correction", "known_error": "This sort of defect wasn't checked systematically, but donors' levels deeper than 0.1 eV were 0.4 eV from measured ones on average, and anion vacancies' 0.6 eV; formation energies were 0.5 eV off for Schottky and Frenkel pairs, nearly all in halides, and a like calculation of neutral oxygen vacancies was 0.8 eV off. All those tests but the oxygen vacancies' had VASP's energies for the supercells, and not our DFT code's. The cells weren't relaxed again in our DFT code, which would usually change the energies only slightly. A capture's relaxation and emission peak are more sensitive to that."}, "notes": ["Charges from +2 to −2 were calculated, in a supercell of 56 atoms whose images lie 10.0 Å apart. There, at one mean-value k-point, away from Γ, VASP relaxed 16 defect structures with PBEsol, and then, with r²SCAN, the best at each charge that the defect held. A relaxation stops, often at its first step in the second functional, once it is predicted to gain under 4 meV more in the first or 8 meV in the second, and that gain is counted. One that runs out of steps may have up to 50 meV left. The size correction (after Kumagai and Oba) uses a static permittivity of 15.0 to 19.7 by axis.", "N₂ and O₂ are taken as no richer than at 1000 K and 1 bar, and all else is at 0 K.", "An electron that might trap itself beside it wasn't sought. Only the nearest neighbours are listed, so longer bonds may be left out. HSE06 often makes so wide a gap too narrow, by a few tenths of an eV or, in the widest, by over 2 eV, so levels may lie further from one edge or both than is given, and one just inside the true gap may be missed. The edges' error also passes into the formation energies of charged states, and of those with a shallow or localised carrier.", "The remaining notes are on the crystal's structure and ground state.", "The gap in r²SCAN is typically 20 to 30% too narrow, by our tests."], "caution": "Some of these results are doubtful; see the notes after them.", "structure": {"cell": {"a": 15.88, "b": 4.091, "c": 10.07, "beta": 97.78}, "sites": [["La", "4i", 0.0447, 0, 0.2696], ["La", "4i", 0.2014, 0, 0.6706], ["La", "4i", 0.3854, 0, 0.0481], ["O", "4i", 0.4663, 0, 0.8565], ["N", "4i", 0.1013, 0, 0.8105], ["S", "4i", 0.2108, 0, 0.1552], ["S", "4i", 0.369, 0, 0.5235]], "relaxed_in": "r²SCAN", "starting_structure": "a calculated one, made by putting other elements into a structure from the Materials Project or the Crystallography Open Database and relaxing it with the learned potential PET-OMat"}, "values": {"host_band_gap_eV": 2.93, "stable_charges": [1, 0], "transition_levels": [{"charges": "+1/0", "above_valence_band_eV": 0.56, "below_conduction_band_eV": 2.37}], "formation_energy_with_fermi_level_at_valence_band_top_eV": {"+2": null, "+1": 0.62, "0": 1.18}, "formation_energy_with_fermi_level_in_mid_gap_eV": 1.18, "growth_for_these_energies": {"favours_the_defect": "most", "chemical_potentials_from_elements_at_0_K_eV": {"S": -2.67, "O": -4.86}, "in_equilibrium_with": ["solid La₄N₂S₃ from the Materials Project", "solid La₂O₂S from the Materials Project", "solid La₃NS₃ from the Materials Project"]}, "opposite_growth": {"chemical_potentials_from_elements_at_0_K_eV": {"S": -3.23, "O": -5.0}, "in_equilibrium_with": ["solid La₄N₂S₃ from the Materials Project", "solid La₂O₂S from the Materials Project", "solid LaN from our own calculations"], "adds_to_formation_energy_eV": 0.43}, "unpaired_electrons": {"+1": 1, "0": 0}, "capture_of_a_carrier": {"charge_before": 1, "captures": "electron", "zero_phonon_line_eV": 2.37, "relaxation_energy_eV": 0.39, "mean_phonon_energy_meV": 39, "huang_rhys_factor": null, "classical_barrier_to_nonradiative_capture_eV": null, "emission_peak_if_radiative_eV": 1.98, "emission_width_at_300_K_eV": 0.36}}, "ground_state": {"method": "r²SCAN", "program": "our DFT code", "energy_above_hull_meV_per_atom": 4, "magnetic_order": "none"}, "notes_on_the_results": {"notes": ["Aligned by the mean electrostatic potential, HSE06's valence-band top lies 0.47 eV below r²SCAN's, and its conduction-band bottom 0.16 eV above r²SCAN's, whose gap is 2.29 eV with the supercell's settings. Unless it is said below, a deep level stays put while those edges move, so its depth changes by that edge's shift.", "The formation energies and levels are from single points in our DFT code with r²SCAN, at the same k-point, on the structures that VASP relaxed: the perfect cell's and the defect's at charges of +2, +1 and 0, and also as the trapped hole distorts it. The elements' energies are our DFT code's too, as the chemical potentials are. The structures, the spins, the orbitals that decide which states count and the relaxation that follows a capture are VASP's. So are r²SCAN's own gap and band edges above.", "At a charge of 0, it has 4 La at 2.67 to 2.73 Å, 1 O at 3.15 Å and 2 N at 3.20 to 3.23 Å, where O had 4 La at 2.40 to 2.46 Å, 1 O at 2.94 Å and 2 N at 3.04 Å. At a charge of +1, with one unpaired electron and 69% of the atoms' spin on two N and one S, it has 4 La at 2.68 to 2.76 Å, 2 N at 3.11 to 3.13 Å and 1 O at 3.16 Å, where O had 4 La at 2.40 to 2.46 Å, 1 O at 2.94 Å and 2 N at 3.04 Å.", "At a charge of +2 it or the atoms near it can rearrange, but the best such structure that was found didn't come out stable: it has 1 O at 1.72 Å and 1 La at 2.64 Å, where O had 4 La at 2.40 to 2.46 Å (of which 3 La are now 2.71 to 2.92 Å away), and lies 0.5 Å off the site, and one O atom has moved 0.7 Å towards the defect's site.", "These energies put the crystal 4 meV per atom above its competing phases of other formulas, which is within the functional's error, so it is taken as level with them, which narrows the chemical potentials' range or fixes them.", "At a charge of +1 the defect can capture an electron from the conduction-band bottom, which frees 2.37 eV. The atoms then move, by 1.8 amu^½ Å in mass-weighted distance, and give 0.39 eV to phonons, so the emission peaks at 1.98 eV. Of that relaxation, 0.20 eV is the correction for the cell's size, mostly for the ions' polarisation beyond it. The motion and its forces are only those within the cell. By the forces that set off that motion, the phonons' mean energy is 39 meV. That makes the band 0.29 eV wide at half its height in the cold, and 0.36 eV at 300 K. The classical barrier to capture and the Huang–Rhys factor are too sensitive to the small forces that were left on the initial structure to be given. Any error in HSE06's gap passes into these energies. Stiff modes rule the phonons' mean energy, so a Huang–Rhys factor made from it would be a lower bound. In our tests in GaN, this method's emission peaks were 0.15 to 0.9 eV too low.", "Much of the conduction-band bottom lies on La, whose 4f levels r²SCAN misplaces, so the defect's levels are less sure than usual.", "With two or more holes, this defect may have a lower structure than the search found, since the atoms around it can then bond or move in more ways than were tried. So the values that this is likeliest to change aren't given, and the others are for the structures that were found."]}, "run_times": {"this_property": ["Our DFT code, r²SCAN single point (14 atoms, 36 k-points): 15 s on 4 vCPUs (Intel Xeon).", "Our DFT code, HSE06 single point with band energies (14 atoms, 36 k-points, bands at 3 k-points): 3.4 min on 16 vCPUs (Intel Xeon).", "Our DFT code, r²SCAN single point with band energies (14 atoms, 60 k-points, bands at 4 k-points): 25 s on 4 vCPUs (Intel Xeon).", "Our DFT code, r²SCAN DFPT Γ-point phonons, permittivity and Born charges with their ground state (14 atoms, 60 k-points, further k-points of its own for the field's response): 52 s on 16 vCPUs (AMD EPYC).", "pydefect, finite-size charge corrections, 22 runs: 2 to 4 s each on 4 vCPUs, summing to 57 s.", "Our DFT code, r²SCAN single point, 5 runs (56 atoms, 1 k-point): from 24 s to 73 s on 4 vCPUs (Intel Xeon), summing to 4.1 min.", "Our DFT code, r²SCAN single point with band energies (14 atoms, 60 k-points, bands at 14 k-points): 16 s on 4 vCPUs (Intel Xeon).", "Its runs, timed or not, include those on the perfect crystal, and any on an element, but not those behind its hull of competing phases."]}}